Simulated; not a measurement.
{"formula": "RbNi2Se3", "space_group": "R-3m", "property": "spin–orbit splittings at the band edges", "method": {"name": "r²SCAN with spin–orbit coupling", "program": "dft", "known_error": "In our tests on 11 semiconductors with no atom heavier than tellurium, r²SCAN's split-off energies were typically 5% under the measured ones (in Carrier and Wei, arXiv:cond-mat/0403409), while its gaps are usually too narrow, and its spin splittings have had only one test against measurement (Sakano et al., arXiv:1205.3005)."}, "notes": ["The bands, and so the gap, were made self-consistent with spin–orbit coupling, with no atom moved.", "The crystal has an inversion, which with time reversal keeps every level twofold, so no band's spins are split.", "Coordinates of k are in the reciprocal axes of the conventional cell."], "structure": {"cell": {"a": 6.986, "c": 20.588}, "sites": [["Rb", "6c", 0, 0, 0.1986], ["Ni", "3a", 0, 0, 0], ["Ni", "9e", 0.5, 0, 0], ["Se", "18h", 0.1619, 0.8381, 0.6088]], "relaxed_in": "r²SCAN", "starting_structure": "a calculated one, made by putting other elements into a structure from the Materials Project or the Crystallography Open Database and relaxing it with the learned potential PET-OMat"}, "values": {"r²SCAN_gap_without_the_coupling_eV": 0.54, "r²SCAN_gap_with_the_coupling_eV": 0.48, "valence_top_at": "zone-boundary point k = (0, 0.5, 1)", "conduction_bottom_at": "zone-boundary point k = (0, 0.5, 1)", "valence_spin_splitting_meV": 0, "valence_spin_splitting_coefficient_α_eV_Å": 0, "conduction_spin_splitting_meV": 0, "conduction_spin_splitting_coefficient_α_eV_Å": 0}, "ground_state": {"method": "r²SCAN", "program": "dft", "energy_above_hull_meV_per_atom": 2, "magnetic_order": "none"}, "notes_on_the_results": {"notes": ["Without the coupling, neither edge is a threefold level that lies clear of the other bands, so no split-off energy is given.", "The remaining notes are on the crystal's structure and ground state.", "At its size, the gap in r²SCAN is typically 20 to 40% too narrow, by our tests, and can be under half the real one."]}, "run_times": {"this_property": ["r²SCAN+SOC single point with band energies (12 atoms, 4×4×4 k-mesh, with a search for the band edges over many further k-points): 14 s on 16 vCPUs (AMD EPYC)."]}}